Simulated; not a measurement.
{"step": "CHCCHCHCC* + O* → CCCHCHCC* + OH*", "face": "Rh(100)", "about": "Part of a network of reactions for the thermal atomic layer deposition of Rh on itself. The slab was cut from the crystal at rev-vdW-DF2's lattice (a = 3.811 Å), and is 7.6 Å thick, with its lowest 60% of atoms held. In rev-vdW-DF2 its surface energy is 14% above that of the lowest face that was tried, (111). In rev-vdW-DF2's tests of this slab with Cl, CO and an adatom, a finer k-mesh than the energies' moved an energy of adsorption by up to 0.01 eV (0.6%), a wider cell (where the site was the same) by 0.007 eV (0.4%), and more held layers by 0.02 eV (1.1%), where the percentages are of those energies' mean size.", "method": "Plane-wave PAW DFT in our DFT code. rev-vdW-DF2 made the structures and vibrations, from starts that learned potentials proposed, and r²SCAN+rVV10, optB88-vdW and RPBE are single points on those structures. optB88-vdW is close kin to rev-vdW-DF2, so their agreement shows little, and RPBE has no dispersion, so it binds large fragments too weakly. A star marks what is adsorbed. Each fragment is alone in its cell on a clean face, where a film that grows is crowded and rough. Energies are electronic, with no zero-point energy unless they say so. The slab is Rh80, with its lowest 48 atoms held, in a cell of 1.16 nm² by 25 Å, with a dipole correction. Its k-mesh is 2×2 shifted for structures and 3×3 for energies, which are extrapolated from a Gaussian smearing of 0.2 eV. Each energy had a search for lower electronic states. rev-vdW-DF2's also tested for a magnet, and the other methods have spin only where it found one. Wavenumbers are with the slab held still, so by the reduced mass the stretch of a bond to one of its atoms is too low, by up to about half where that atom is much the lighter. Reactants and products are each at their lowest found, and apart, from runs that aren't among those timed here. Atoms count as bonded within 1.22 times the sum of their covalent radii plus 0.1 Å, and hollows of different stacking aren't told apart.", "search": "The learned potential PET-MAD began 18 scans and 40 guesses with the bonds half made, and refined the lowest, which it also tried at 24 other places. Another learned potential climbed from 32 copies of the lowest tops. DFT tried 2 of the lowest paths, and a lower one may exist. Moves between sites and conformers are taken to be faster than the step. One calculator jumped between all these structures, which is the likely cause of any warning on its trajectory's energy.", "known_errors": ["Against 15 barriers of small molecules on Ru, Rh, Ir and NiAl, derived from measurements (three are those of functionals that match molecular beams, one of them RPBE), the mean absolute error was 0.41 eV (46% of the mean size) in rev-vdW-DF2, 0.50 (55%) in r²SCAN+rVV10, 0.35 (39%) in optB88-vdW and 0.16 (18%) in RPBE. On average rev-vdW-DF2 put the 7 from the gas 0.56 eV (77%) too low, the 5 splittings on the surface 0.29 eV (31%) too low and the 3 recombinations 0.28 eV (22%) too high. In rev-vdW-DF2, 29 differences between them of over 0.2 eV (0.87 on average) were 58% off, and 86% had the right sign. So rev-vdW-DF2 missed our pass mark (0.2 eV and 25%, with differences under 50% off and 85% right in sign). RPBE met it. Trends between faces are barely tested. No measured case had a halogen, a precursor or a large ligand, or was on Mo or a silicide.", "A random 162 steps were searched again on PET-MAD alone, about three times as hard and from another seed. In rev-vdW-DF2 its top was over 0.1 eV lower (about 14% of a typical barrier) in 24, and that much higher in 11. Only 10 of the lower ones were converged saddles that lead to the products, and those were at most 0.5 eV lower.", "As a test of the program alone, VASP made r²SCAN+rVV10 single points on the same structures for 1099 steps of smaller fragments without spin. Its barriers differed from our DFT code's by a mean 0.004 eV (0.6% of their mean size), and by at most 0.03."], "outcome": "The top is a saddle that was converged on DFT's forces, with a negative curvature along its mode. DFT relaxations from its two sides gave the structures before and after it. Those could stop at 0.05 eV/Å, so either may be a shelf and no true minimum.", "top_above_the_reactants_eV": {"rev-vdW-DF2": 1.34, "r²SCAN+rVV10": 1.45, "optB88-vdW": 1.35, "RPBE": 1.29, "range": "0.16 eV, 12% of their mean size (0.11 eV without RPBE)"}, "reaction_energy_eV": {"rev-vdW-DF2": 0.08, "r²SCAN+rVV10": 0.03, "optB88-vdW": 0.11, "RPBE": 0.0, "range": "0.11 eV, of values near zero (0.08 eV without RPBE)", "signs": "too near zero to tell"}, "rates": {"about": "By transition-state theory, at kT/h over the highest in free energy of the top and the two sides, with no tunnelling, diffusion or count of equivalent paths. Where two fragments meet, a constant is per site, and is to be multiplied by both coverages. The adsorbate's atoms vibrate harmonically on a rigid slab, with imaginary modes and those under 50 cm⁻¹ raised to that, which understates the entropy of what is loosely bound.", "°C": [200, 300, 400], "forward": {"rev-vdW-DF2_zero_point_change_to_the_top_eV": -0.11, "rev-vdW-DF2_prefactor_over_the_top_at_300_°C_per_s": "4.4e+12", "log10_rate_constant_per_s": {"rev-vdW-DF2": [-0.5, 1.8, 3.5], "r²SCAN+rVV10": [-1.6, 0.9, 2.7], "optB88-vdW": [-0.6, 1.7, 3.4], "RPBE": [0.0, 2.3, 3.8], "range": [1.6, 1.4, 1.1], "range_without_RPBE": [1.1, 0.9, 0.8]}}, "backward": {"rev-vdW-DF2_zero_point_change_to_the_top_eV": -0.14, "rev-vdW-DF2_prefactor_over_the_top_at_300_°C_per_s": "3.0e+12", "log10_rate_constant_per_s": {"rev-vdW-DF2": [0.5, 2.6, 4.1], "r²SCAN+rVV10": [-1.1, 1.3, 3.0], "optB88-vdW": [0.7, 2.8, 4.2], "RPBE": [0.1, 2.3, 3.8], "range": [1.8, 1.5, 1.2], "range_without_RPBE": [1.8, 1.5, 1.2]}}}, "in_rev-vdW-DF2": {"apart": {"CHCCHCHCC*": "C to 4 Rh; C to 2 Rh (×3); C to 1 Rh (×2)", "O*": "O to 4 Rh", "CCCHCHCC*": "C to 4 Rh (×2); C to 2 Rh (×2); C to 1 Rh (×2)", "OH*": "O to 2 Rh"}, "along_the_path": {"before": {"eV_against_the_top_on_the_structures_mesh": -0.96, "parting_C8–H9_Å": 1.1, "forming_H9–O10_Å": 3.02, "bonded": "C to 4 Rh; C to 2 Rh (×3); C to 1 Rh (×2); O to 2 Rh"}, "top": {"eV_against_the_top_on_the_structures_mesh": 0.0, "parting_C8–H9_Å": 1.36, "forming_H9–O10_Å": 1.3, "bonded": "C to 4 Rh; C to 2 Rh (×3); C to 1 Rh (×2); O to 2 Rh"}, "after": {"eV_against_the_top_on_the_structures_mesh": -1.25, "parting_C8–H9_Å": 3.33, "forming_H9–O10_Å": 0.98, "bonded": "C to 4 Rh (×2); C to 2 Rh (×2); C to 1 Rh (×2); O to 2 Rh"}}, "at_the_top": {"bonds_to_the_slab_Å": {"C1–Rh(s)": [2.02, 2.04, 2.27, 2.35], "C2–Rh(s)": [2.01, 2.12], "C3–Rh(s)": [2.26], "C5–Rh(s)": [2.24], "C7–Rh(s)": [2.03, 2.16], "C8–Rh(s)": [2.0, 2.09], "O10–Rh(s)": [1.98, 1.99]}, "own_bonds_Å": {"C1–C2": 1.39, "C2–C3": 1.43, "C3–C5": 1.46, "C5–C7": 1.42, "C7–C8": 1.38, "C8–H9": 1.36}, "bader_charge_e": -1.43, "bader_charges_e": {"C1": -0.32, "C2": -0.23, "C3": -0.02, "C5": -0.01, "C7": -0.26, "C8": -0.33, "O10": -0.82}, "work_function_eV": {"clean": 5.37, "with_it": 5.08}, "d_band_centre_of_the_bonded_atoms_when_clean_eV": -1.69, "largest_move_of_a_slab_atom_Å": 0.18, "wavenumbers_cm-1": "1563i 184 210 258 312 325 356 359 373 409 427 455 468 492 504 555 684 782 825 866 969 1110 1128 1232 1286 1303 1416 1503 3021 3035", "structure_Å": "C1 0.00 0.00 1.04; C2 0.04 -1.30 1.54; C3 -0.87 -2.20 2.17; H4 -1.60 -1.76 2.86; C5 -0.78 -3.66 2.23; H6 -1.42 -4.12 2.99; C7 0.17 -4.48 1.59; C8 1.08 -5.52 1.49; H9 2.40 -5.57 1.78; O10 3.67 -5.55 1.50; Rh(s) -1.49 -1.55 0.10; Rh(s) -1.38 1.17 0.09; Rh(s) 1.38 -1.51 0.05; Rh(s) 1.32 1.20 0.09; Rh(s) -1.43 -4.24 0.17; Rh(s) 1.36 -4.10 -0.02; Rh(s) 1.23 -6.94 0.09; Rh(s) 3.99 -6.93 0.12; Rh(s) 4.00 -4.17 0.09"}}, "run_times": ["a search for a fragment's poses with the learned potential PET-MAD (89 atoms): 770 s on 16 vCPUs (Intel Xeon).", "a search for a step's saddles with the learned potential PET-MAD (90 atoms): 1,274 s on 16 vCPUs (Intel Xeon).", "rev-vdW-DF2 search for a saddle and its ends in our DFT code, with the learned potential PET-MAD choosing the steps (90 atoms): 2,229 s on 16 vCPUs (Intel Xeon).", "rev-vdW-DF2 relaxation of a slab in our DFT code (80 atoms): 67 s on 16 vCPUs (Intel Xeon).", "rev-vdW-DF2 single point on a slab in our DFT code, with a search for lower electronic states, 3 runs (80 to 90 atoms): 36 to 509 s each on 16 vCPUs (AMD EPYC).", "r²SCAN+rVV10 single point on a slab in our DFT code, with a search for lower electronic states, 2 runs (80 to 90 atoms): 157 to 222 s each on 16 vCPUs (AMD EPYC, Intel Xeon).", "optB88-vdW single point on a slab in our DFT code, with a search for lower electronic states, 2 runs (80 to 90 atoms): 83 to 129 s each on 16 vCPUs (AMD EPYC, Intel Xeon).", "RPBE single point on a slab in our DFT code, with a search for lower electronic states, 2 runs (80 to 90 atoms): 64 to 153 s each on 16 vCPUs (AMD EPYC, Intel Xeon).", "searches for saddles and their ends with a learned potential, and not DFT (90 atoms): 12 s on one shared H100.", "rev-vdW-DF2 force constants of an adsorbate by finite differences in our DFT code, 2 runs (90 atoms): 783 to 1,174 s each on 16 vCPUs (AMD EPYC, Intel Xeon)."]}